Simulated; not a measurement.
{"formula": "Sc6Ir5Al", "space_group": "Immm", "property": "Mössbauer parameters", "of": {"nucleus": "193Ir"}, "method": {"name": "r²SCAN", "program": "dft", "known_error": "These runs use's own PAW data, which differ from the ground state's."}, "notes": ["Spin–orbit coupling is left out, which can move the gradients at and beside Ir. In our tests it moved some heavy elements' by next to nothing, and Bi's in Bi₂Se₃ by over half."], "values": {"sites": {"Ir1": {"isomer_shift_mm_per_s": 1.42, "quadrupole_splitting_mm_per_s": -0.97, "Vzz_1e21_V_per_m2": -5.95, "asymmetry": 0.58, "Vzz_axis": "along b"}, "Ir2": {"isomer_shift_mm_per_s": 1.18, "quadrupole_splitting_mm_per_s": 0.32, "Vzz_1e21_V_per_m2": 2.06, "asymmetry": 0.05, "Vzz_axis": "along b"}, "Ir3": {"isomer_shift_mm_per_s": 1.34, "quadrupole_splitting_mm_per_s": 0.86, "Vzz_1e21_V_per_m2": 5.56, "asymmetry": 0.2, "Vzz_axis": "along b"}}, "mean_isomer_shift_mm_per_s": 1.29}, "structure": {"cell": {"a": 4.575, "b": 6.453, "c": 13.756}, "sites": [["Sc", "4g", 0, 0.2419, 0], ["Sc", "8l", 0, 0.2541, 0.3303], ["Ir", "2b", 0, 0.5, 0.5], ["Ir", "4i", 0, 0, 0.1673], ["Ir", "4j", 0.5, 0, 0.3375], ["Al", "2c", 0.5, 0.5, 0]], "relaxed_in": "r²SCAN", "starting_structure": "a calculated one from the Alexandria database"}, "ground_state": {"method": "r²SCAN", "program": "dft", "energy_above_hull_meV_per_atom": 29, "magnetic_order": "none"}, "notes_on_the_results": {"notes": ["The parameters are for atoms at rest. Velocities are for the γ ray of 73 keV. The splitting has the sign of eQVzz, for the ground level's tabulated quadrupole moment Q of +751 mb (Stone, IAEA, INDC(NDS)-0833, 2021). A site's number counts its element's sites in the structure's order.", "By Löwdin's projections in the DFT code, Ir1's d orbitals hold 8.06 electrons, and dxy + dx²−y² − (dxz + dyz)/2 − dz² is +0.04, with z along the axis of Vzz; Ir2's d orbitals hold 8.11 electrons, and dxy + dx²−y² − (dxz + dyz)/2 − dz² is 0.00, with z along the axis of Vzz; Ir3's d orbitals hold 8.08 electrons, and dxy + dx²−y² − (dxz + dyz)/2 − dz² is 0.00, with z along the axis of Vzz. These counts move charge from anions to cations, so they compare only between sites with like neighbours, and to about 0.03 electron. A positive imbalance makes Vzz more positive, but uneven p orbitals, which aren't counted, often outweigh it.", "The isomer shift is against Ir metal, from the density at the nucleus by a straight line that is fitted to the measured shifts of 7 sites. So few sites make the known error itself unsure, and five of them are complex ions, which we calculated in salts of our own choice."]}, "run_times": {"this_property": ["r²SCAN single point with electric field gradients (12 atoms, 960 k-points): 60 s on 4 vCPUs (Intel Xeon).", "r²SCAN single point with electric field gradients on a coarser k-mesh as a check (12 atoms, 480 k-points): 34 s on 4 vCPUs (Intel Xeon).", "r²SCAN single point (12 atoms, 480 k-points): 13 s on 16 vCPUs (AMD EPYC).", "Together these used 9.7 vCPU-minutes."]}}